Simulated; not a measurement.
{"formula": "LaCuTeSe", "space_group": "P2_1/c", "property": "electric field gradients and quadrupole couplings", "method": {"name": "r²SCAN+rVV10", "program": "dft", "known_error": "In our tests on 74 crystals, 83 quadrupole couplings of various elements lay typically 10% from the measured ones, and within 25% four times in five, though small ones can be far off."}, "notes": ["The gradients are for atoms at rest. Vzz is the tensor's principal value of largest size. A coupling is the size of eQVzz/h, for the isotope's tabulated quadrupole moment Q (Stone, IAEA, INDC(NDS)-0833, 2021).", "Spin–orbit coupling is left out, which can move the gradients at and beside Te. In our tests it moved some heavy elements' by next to nothing, and Bi's in Bi₂Se₃ by over half.", "The remaining notes are on the crystal's structure and ground state.", "r²SCAN+rVV10 puts Cu's and Ag's filled d levels too high, so such a compound's gap is typically 0.6 to 1.1 eV too narrow, and can close.", "With spin–orbit coupling a gap in r²SCAN+rVV10 is usually too narrow, so it needn't be nearer the real one than the gap without."], "structure": {"cell": {"a": 6.645, "b": 7.897, "c": 7.573, "beta": 94.96}, "sites": [["La", "4e", 0.1582, 0.0353, 0.2842], ["Cu", "4e", 0.4453, 0.655, 0.4549], ["Te", "4e", 0.3801, 0.1059, 0.7234], ["Se", "4e", 0.0967, 0.7254, 0.5002]], "relaxed_in": "r²SCAN+rVV10", "starting_structure": "a calculated one from the Open Quantum Materials Database"}, "values": {"sites": {"La": {"Vzz_1e21_V_per_m2": -8.48, "asymmetry": 0.39, "isotope": "139La", "quadrupole_coupling_size_MHz": 42.2, "highest_NQR_line_MHz": 8.91}, "Cu": {"Vzz_1e21_V_per_m2": 1.06, "asymmetry": 0.78, "Vzz_axis": "at 84° to its shortest bond (to Se)", "isotope": "63Cu", "quadrupole_coupling_size_MHz": 5.66, "highest_NQR_line_MHz": 3.1}, "Te": {"Vzz_1e21_V_per_m2": 23.7, "asymmetry": 0.5}, "Se": {"Vzz_1e21_V_per_m2": 7.93, "asymmetry": 0.5}}}, "ground_state": {"method": "r²SCAN+rVV10", "program": "dft", "energy_above_hull_meV_per_atom": 0, "magnetic_order": "none"}, "notes_on_the_results": {"notes": ["By Löwdin's projections, Cu's d orbitals hold 9.81 electrons, and dxy + dx²−y² − (dxz + dyz)/2 − dz² is −0.02, with z along the axis of Vzz. These counts move charge from anions to cations, so they compare only between sites with like neighbours, and to about 0.03 electron. A positive imbalance makes Vzz more positive, but uneven p orbitals, which aren't counted, often outweigh it."]}, "run_times": {"this_property": ["r²SCAN+rVV10 single point with electric field gradients (16 atoms, 112 k-points): 18 s on 16 vCPUs (AMD EPYC).", "r²SCAN+rVV10 single point (16 atoms, 112 k-points): 27 s on 16 vCPUs (AMD EPYC).", "Together these used 12 vCPU-minutes."]}}